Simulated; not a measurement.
{"material": "amorphous SiO₂/largely crystalline HfO₂ with an oxide layer of 50% Ce and 50% Sr", "family": "dipole layers between amorphous silica and largely crystalline hafnia", "design": {"dopant": "Sr", "codopant": "Ce", "share": 50}, "added_cations_1e14_per_cm2": {"Ce": 3.63, "Sr": 3.63}, "method": "Learned potentials made this structure. NEP89 quenched the two films, and PET-MAD relaxed them, and then, with every mass set to 25 u, melted the middle of the stack at 5000 K, held it at 3200 K for 4.5 ps, cooled it to 1400 K in 9 ps and then to 100 K, and relaxed it. r²SCAN at 500 eV (PAW, Γ point, dipole correction) then relaxed it for up to 12 steps, towards 0.12 eV/Å. Atoms tagged 0 stayed where the potentials put them, and those tagged 2 moved as one body. The undoped stacks' and crystalline oxides' values were calculated beforehand in the DFT code, with the same PAW files. A threshold shift is the vacuum step of a blank, which is the same stack with a layer of HfO₂, less this stack's.", "check_against_measurements": "This method missed its check: for six elements, differences between mean shifts were 0.32 V off, where 0.25 was allowed and predicting no change gives 0.44. That supports a large change's direction, and not its size. The other quantities are unchecked. No measured shift was compared for Ce. Measured with Sr alone, in other stacks: the most negative of five caps of unknown dose (Kirsch et al., Applied Physics Letters, 2008), whose shifts were 0.25 to 0.6 V in size (Sivasubramani et al., VLSI Symposium 2007).", "limits": "There is no silicon channel, gate metal or fixed charge, and the layer was put at the interface by hand. The potentials have no explicit long-range electrostatics. PET-MAD's energies favour large dipoles more than r²SCAN's do, so it probably exaggerates differences between layers. The slab's free faces can set its gap. The melt's height is fixed by an assumed volume for each oxide, which the added thickness mostly repeats.", "note": "This is one small glass. Its step scatters from glass to glass by 0.6 to 1.2 V, depending on the layer, so only the mean of many is a prediction. A state's shares are as the DFT code divides it among the atoms, and another division would give other shares.", "zero_of_the_shifts": "The blank only adds HfO₂ to HfO₂, which should shift nothing, yet its vacuum step lies 0.26 ± 0.05 V from that of the stack with no layer, for an unknown cause. So the zero of these shifts is unsure by about that much, and those from the blank were mostly more negative than the measured ones.", "threshold_shift_of_all_cells_V": {"mean": -0.709, "standard_error": 0.071, "cells": 123, "mean_from_the_stack_with_no_layer": -0.44}, "r2SCAN": {"vacuum_step_hafnia_less_silica_eV": -1.661, "slab_gap_eV": 1.87, "highest_filled_state_shares": {"O": 0.94, "Si": 0.0, "Hf": 0.05, "Sr": 0.0, "Ce": 0.01}, "lowest_empty_state_shares": {"O": 0.04, "Si": 0.0, "Hf": 0.0, "Sr": 0.0, "Ce": 0.95}, "threshold_shift_V": 0.385, "largest_force_left_eV_per_angstrom": 0.089, "dopants": {"Ce": {"effective_coordination_number": 5.05, "oxygen_bond_angstrom": 2.214, "share_of_its_oxygens_on_Si": 0.62, "share_of_its_oxygens_on_Hf": 0.38}, "Sr": {"effective_coordination_number": 5.72, "oxygen_bond_angstrom": 2.587, "share_of_its_oxygens_on_Si": 0.59, "share_of_its_oxygens_on_Hf": 0.5}}, "Si_O_Si_bridges": 38, "oxygens_on_one_Si": 20, "O_O_bonds": 0}, "structure_from_the_learned_potentials": {"cell_angstrom": [10.5, 10.5, 29.0], "elements": "O O O O O O Si O Si Si Si O O O O O Si Si Si O O O O O O Si Si Si O O O Si O O O O Si O O O O Si O O O O Si Si O O Si Si O O Si O O O O O Si Si Si Si O O O Si O O O Si O O Hf O O Hf Hf Hf O O O Hf O O O O Hf O O O Hf O O Hf O O O O Hf O Hf O O Hf O O O O O O Hf Hf Hf O Hf Hf O O O Hf Hf O Hf O O O Hf O Hf O O O O O O O O Hf Hf O O Hf Sr O O O O Sr O Sr Sr O Ce Ce O O Ce O Ce O O O", "tags": "01000110010010111010110110011101111010000110111101110000110000011010101022221112112112212212212122211122122221112211111112221112121121212122221111111111111111111111", "positions_angstrom": [[2.609, 7.785, 8.046], [8.502, 4.988, 11.544], [5.663, 5.964, 8.263], [4.306, 8.141, 6.098], [8.296, 1.01, 5.935], [3.352, 6.806, 11.806], [9.866, 9.909, 12.152], [8.242, 5.737, 7.258], [5.286, 4.387, 8.197], [9.988, 4.389, 11.479], [10.488, 8.053, 6.212], [6.395, 3.799, 7.188], [4.069, 2.923, 11.682], [2.153, 3.563, 5.478], [5.271, 3.731, 9.656], [1.364, 9.789, 9.058], [3.886, 2.9, 10.113], [8.825, 5.439, 5.772], [1.274, 8.177, 8.861], [3.838, 4.085, 7.535], [4.091, 1.509, 9.244], [3.195, 6.72, 16.998], [0.274, 1.742, 5.768], [9.886, 0.571, 13.332], [5.519, 8.46, 11.809], [6.728, 1.001, 6.265], [0.624, 3.317, 6.012], [4.218, 0.552, 13.681], [7.731, 7.024, 9.526], [9.974, 0.067, 10.668], [6.477, 1.127, 7.893], [5.341, 0.512, 8.915], [6.468, 6.503, 16.186], [5.95, 0.162, 10.409], [8.945, 2.654, 14.598], [6.797, 8.0, 7.282], [1.041, 3.404, 9.111], [1.538, 8.068, 5.694], [9.853, 0.628, 7.962], [2.889, 5.972, 6.023], [6.051, 10.086, 5.841], [3.552, 5.196, 17.307], [0.97, 1.844, 9.488], [4.785, 4.361, 5.118], [3.769, 0.015, 12.14], [2.541, 3.725, 9.673], [5.324, 10.088, 11.795], [0.257, 0.429, 9.296], [9.567, 6.902, 5.474], [10.463, 4.254, 9.946], [6.261, 6.137, 14.617], [4.828, 7.042, 12.338], [9.976, 4.324, 5.442], [4.895, 9.647, 8.163], [7.15, 6.618, 8.075], [6.222, 2.207, 5.281], [6.48, 7.122, 19.394], [1.051, 7.416, 10.234], [7.487, 4.775, 5.009], [0.604, 3.731, 7.567], [3.409, 4.463, 6.001], [5.507, 8.925, 6.844], [6.265, 3.812, 5.567], [10.108, 2.197, 13.572], [1.99, 6.783, 14.1], [0.049, 7.833, 7.864], [9.89, 2.894, 12.12], [2.859, 7.511, 6.463], [5.844, 5.958, 11.725], [9.984, 9.557, 5.863], [8.472, 9.112, 12.234], [9.77, 0.587, 6.356], [8.893, 3.599, 21.977], [1.9, 8.85, 21.984], [7.143, 10.264, 22.462], [3.643, 1.204, 23.991], [0.188, 3.886, 16.402], [1.918, 3.533, 19.882], [1.956, 8.672, 19.9], [5.395, 2.351, 23.565], [0.315, 7.598, 19.566], [3.537, 10.055, 14.739], [3.649, 8.895, 23.942], [0.146, 0.807, 18.735], [4.994, 4.809, 18.057], [1.896, 6.128, 22.174], [7.146, 6.455, 23.986], [7.147, 3.918, 16.683], [7.145, 5.014, 22.461], [1.896, 3.6, 21.98], [8.63, 7.282, 18.068], [5.398, 3.597, 21.978], [3.644, 10.263, 22.466], [7.125, 4.474, 20.182], [8.895, 8.848, 21.98], [5.198, 3.706, 19.87], [0.146, 6.454, 23.989], [5.394, 0.876, 22.177], [7.145, 1.205, 23.987], [8.983, 9.957, 18.22], [9.091, 3.645, 19.888], [3.536, 4.281, 15.922], [8.894, 2.352, 23.562], [3.646, 3.646, 23.936], [7.207, 9.859, 20.217], [1.897, 7.599, 23.566], [1.896, 0.878, 22.176], [0.144, 1.206, 23.989], [3.647, 6.453, 23.987], [2.282, 4.556, 18.125], [0.067, 10.005, 20.329], [1.972, 10.033, 18.4], [0.145, 10.265, 22.465], [3.646, 5.014, 22.46], [7.099, 0.574, 18.409], [7.531, 6.718, 13.781], [3.681, 0.834, 18.703], [1.42, 7.138, 12.179], [8.678, 2.02, 18.663], [0.538, 8.879, 12.603], [3.892, 1.674, 16.869], [5.396, 7.6, 23.562], [1.895, 2.351, 23.564], [0.144, 8.896, 23.94], [5.271, 8.583, 19.864], [5.806, 2.046, 18.824], [5.313, 9.948, 18.31], [8.895, 0.875, 22.174], [9.002, 8.528, 19.643], [5.394, 8.848, 21.978], [7.186, 5.88, 17.943], [0.179, 2.302, 20.117], [5.396, 6.126, 22.172], [0.218, 4.805, 20.308], [7.143, 8.897, 23.937], [0.66, 8.381, 16.13], [7.145, 3.648, 23.938], [3.631, 2.328, 20.052], [0.142, 3.647, 23.936], [0.145, 5.015, 22.462], [8.896, 7.6, 23.565], [8.896, 6.127, 22.175], [10.395, 1.258, 16.697], [8.918, 2.88, 16.626], [9.218, 9.764, 15.648], [4.184, 2.075, 14.221], [3.67, 10.082, 20.398], [7.344, 1.166, 16.494], [8.919, 4.636, 18.15], [0.311, 6.167, 17.579], [5.854, 0.283, 13.2], [6.484, 3.605, 12.102], [2.95, 4.245, 13.363], [3.568, 7.596, 19.67], [1.817, 2.593, 16.227], [7.802, 7.112, 11.638], [4.912, 6.964, 13.991], [3.587, 4.792, 20.422], [5.521, 2.837, 15.97], [1.123, 2.517, 14.072], [2.545, 8.216, 15.495], [0.57, 5.315, 12.268], [1.835, 1.999, 18.382], [5.91, 4.553, 14.323]]}, "structure_after_r2SCAN": {"cell_angstrom": [10.5, 10.5, 29.0], "elements": "O O O O O O Si O Si Si Si O O O O O Si Si Si O O O O O O Si Si Si O O O Si O O O O Si O O O O Si O O O O Si Si O O Si Si O O Si O O O O O Si Si Si Si O O O Si O O O Si O O Hf O O Hf Hf Hf O O O Hf O O O O Hf O O O Hf O O Hf O O O O Hf O Hf O O Hf O O O O O O Hf Hf Hf O Hf Hf O O O Hf Hf O Hf O O O Hf O Hf O O O O O O O O Hf Hf O O Hf Sr O O O O Sr O Sr Sr O Ce Ce O O Ce O Ce O O O", "tags": "01000110010010111010110110011101111010000110111101110000110000011010101022221112112112212212212122211122122221112211111112221112121121212122221111111111111111111111", "positions_angstrom": [[2.609, 7.785, 8.046], [8.386, 4.927, 11.461], [5.663, 5.964, 8.263], [4.306, 8.141, 6.098], [8.296, 1.01, 5.935], [3.242, 6.766, 11.725], [9.812, 9.828, 12.119], [8.242, 5.737, 7.258], [5.286, 4.387, 8.197], [9.869, 4.323, 11.435], [10.488, 8.053, 6.212], [6.395, 3.799, 7.188], [4.033, 2.859, 11.65], [2.153, 3.563, 5.478], [5.248, 3.714, 9.649], [1.336, 9.75, 9.125], [3.856, 2.88, 10.081], [8.825, 5.439, 5.772], [1.268, 8.146, 8.866], [3.838, 4.085, 7.535], [4.067, 1.505, 9.192], [2.811, 6.52, 16.924], [0.274, 1.742, 5.768], [9.769, 0.491, 13.293], [5.424, 8.396, 11.719], [6.728, 1.001, 6.265], [0.624, 3.317, 6.012], [4.034, 0.402, 13.604], [7.733, 7.022, 9.524], [9.865, 0.011, 10.642], [6.477, 1.127, 7.893], [5.328, 0.515, 8.901], [6.146, 6.343, 16.163], [5.903, 0.162, 10.414], [8.67, 2.521, 14.495], [6.797, 8.0, 7.282], [1.009, 3.361, 9.108], [1.538, 8.068, 5.694], [9.853, 0.628, 7.962], [2.889, 5.972, 6.023], [6.051, 10.086, 5.841], [3.204, 5.005, 17.229], [0.947, 1.804, 9.521], [4.785, 4.361, 5.118], [3.646, -0.071, 12.034], [2.504, 3.709, 9.665], [5.215, 10.02, 11.741], [0.222, 0.394, 9.312], [9.567, 6.902, 5.474], [10.398, 4.18, 9.925], [6.035, 6.007, 14.578], [4.714, 6.99, 12.262], [9.976, 4.324, 5.442], [4.895, 9.647, 8.163], [7.15, 6.618, 8.075], [6.222, 2.207, 5.281], [6.162, 6.941, 19.341], [0.996, 7.315, 10.189], [7.487, 4.775, 5.009], [0.604, 3.731, 7.567], [3.409, 4.463, 6.001], [5.507, 8.925, 6.844], [6.265, 3.812, 5.567], [9.9, 2.12, 13.515], [1.905, 6.701, 14.044], [0.049, 7.833, 7.864], [9.704, 2.827, 12.067], [2.859, 7.511, 6.463], [5.728, 5.889, 11.674], [9.984, 9.557, 5.863], [8.456, 8.974, 12.303], [9.77, 0.587, 6.356], [8.54, 3.368, 21.888], [1.547, 8.619, 21.894], [6.79, 10.033, 22.373], [3.29, 0.973, 23.902], [-0.141, 3.715, 16.33], [1.566, 3.317, 19.798], [1.616, 8.465, 19.804], [5.042, 2.12, 23.476], [-0.022, 7.406, 19.454], [3.318, 9.899, 14.623], [3.296, 8.664, 23.853], [-0.218, 0.6, 18.636], [4.641, 4.597, 17.969], [1.543, 5.898, 22.085], [6.793, 6.224, 23.897], [6.847, 3.764, 16.597], [6.792, 4.783, 22.372], [1.543, 3.37, 21.89], [8.304, 7.061, 18.003], [5.045, 3.366, 21.889], [3.291, 10.032, 22.376], [6.779, 4.278, 20.072], [8.542, 8.617, 21.891], [4.85, 3.494, 19.787], [-0.207, 6.224, 23.899], [5.04, 0.646, 22.087], [6.792, 0.974, 23.898], [8.627, 9.744, 18.101], [8.748, 3.43, 19.803], [3.208, 4.093, 15.841], [8.541, 2.121, 23.473], [3.293, 3.415, 23.847], [6.86, 9.665, 20.12], [1.544, 7.368, 23.477], [1.542, 0.647, 22.086], [-0.209, 0.975, 23.9], [3.294, 6.222, 23.898], [1.939, 4.325, 18.026], [-0.281, 9.8, 20.228], [1.643, 9.81, 18.271], [-0.208, 10.034, 22.376], [3.292, 4.783, 22.371], [6.752, 0.367, 18.297], [7.382, 6.502, 13.805], [3.334, 0.627, 18.616], [1.328, 7.062, 12.128], [8.338, 1.807, 18.568], [0.542, 8.853, 12.53], [3.558, 1.509, 16.806], [5.043, 7.37, 23.473], [1.542, 2.12, 23.475], [-0.209, 8.665, 23.851], [4.929, 8.389, 19.771], [5.488, 1.841, 18.753], [4.965, 9.743, 18.202], [8.542, 0.644, 22.085], [8.651, 8.33, 19.549], [5.04, 8.618, 21.888], [6.875, 5.672, 17.901], [-0.177, 2.081, 20.029], [5.043, 5.895, 22.083], [-0.127, 4.582, 20.228], [6.79, 8.666, 23.848], [0.29, 8.215, 15.98], [6.792, 3.417, 23.849], [3.292, 2.118, 19.963], [-0.211, 3.416, 23.846], [-0.208, 4.784, 22.372], [8.543, 7.37, 23.476], [8.543, 5.896, 22.085], [10.052, 1.085, 16.594], [8.609, 2.71, 16.542], [8.859, 9.622, 15.471], [3.975, 1.923, 14.15], [3.315, 9.879, 20.305], [6.975, 1.019, 16.389], [8.612, 4.43, 18.075], [-0.023, 6.005, 17.443], [5.687, 0.136, 13.202], [6.408, 3.539, 12.092], [2.832, 4.155, 13.307], [3.229, 7.402, 19.57], [1.511, 2.441, 16.182], [7.682, 7.02, 11.639], [4.782, 6.922, 13.906], [3.232, 4.573, 20.329], [5.206, 2.687, 15.907], [0.902, 2.464, 14.032], [2.237, 8.138, 15.488], [0.43, 5.249, 12.248], [1.488, 1.773, 18.32], [5.599, 4.442, 14.266]]}, "run_times": ["melt and quench of 2 cells with the learned potential PET-MAD, 64 runs (164 atoms): 2,319 to 6,924 s each on 4 vCPUs (AMD EPYC, Intel Xeon).", "r²SCAN relaxation, 128 runs (164 atoms): 512 to 8,379 s each on 16 vCPUs (AMD EPYC, Intel Xeon).", "HSE06 single point, 4 runs (164 atoms): 915 to 1,430 s each on 16 vCPUs (Intel Xeon)."]}